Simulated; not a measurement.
{"formula": "SrFe2OS2", "space_group": "Pmmn", "property": "magnetic ground state among collinear orders", "method": {"name": "r²SCAN", "program": "dft", "known_error": "On insulators without a U in our tests, it told rightly whether a magnet has a net moment or is an antiferromagnet in 124 of 135, missed measured ordered moments by 0.4 μB on average, and gave an order to 9 of 22 that really have none. Its competing phases and elements may have used one too. Put on one zero, their energies agreed within 0.13 meV per atom in nine of ten, but about one magnetic run in fifty ended in another state."}, "notes": ["The moments are spins alone, and a site's is that within a sphere whose radius is about 0.4 of its atom's shortest bond."], "caution": "Some of these results are doubtful; see the notes after them.", "structure": {"origin_choice": 2, "cell": {"a": 3.857, "b": 9.212, "c": 6.323}, "sites": [["Sr", "2a", 0.25, 0.25, 0.0017], ["Fe", "4e", 0.25, 0.5704, 0.3847], ["O", "2b", 0.25, 0.75, 0.2462], ["S", "4e", 0.25, 0.5481, 0.7469]], "relaxed_in": "r²SCAN", "starting_structure": "a calculated one from the Materials Project"}, "values": {"magnetic_order": "antiferromagnetic", "kind_of_order_is_decided_in_this_method": true, "net_moment_μB_per_formula_unit": 0.0, "site_moments_μB": {"Fe": [2.92, -2.92], "S": [0.05, -0.05]}, "list_of_orders": [{"order": "spins opposed in none of the Fe–Fe pairs at 2.68 Å, all at 3.44 Å, all at 5.86 Å and none at 6.41 Å", "energy_meV_per_magnetic_atom": -62}, {"order": "spins opposed in none of the Fe–Fe pairs at 2.68 Å, all at 3.44 Å, all at 5.86 Å and all at 6.41 Å", "energy_meV_per_magnetic_atom": -60}, {"order": "the ground state's order (spins opposed in half of the Fe–Fe pairs at 2.68 Å, all at 3.44 Å, all at 5.86 Å and none at 6.41 Å)", "energy_meV_per_magnetic_atom": -33}, {"order": "spins opposed in half of the Fe–Fe pairs at 2.68 Å, all at 3.44 Å, none at 5.86 Å and none at 6.41 Å", "energy_meV_per_magnetic_atom": -33}, {"order": "parallel spins", "energy_meV_per_magnetic_atom": 0}, {"order": "spins opposed in all of the Fe–Fe pairs at 2.68 Å, all at 3.44 Å, all at 5.86 Å and none at 6.41 Å", "energy_meV_per_magnetic_atom": 58}]}, "ground_state": {"method": "r²SCAN", "program": "dft", "energy_above_hull_meV_per_atom": 0}, "notes_on_the_results": {"notes": ["By their coarse meshes of k-points, the list's energies can be several meV off.", "Spins are opposed in half of the Fe–Fe pairs at 2.74 Å and in all at 3.31 Å.", "This is the lowest state found from 18 collinear starts. The list's distances and energies, per Fe, are from rougher runs with fewer k-points, on the structure relaxed from parallel spins. With the two compared states relaxed and with the full k-points, this state lies 78 meV per Fe below parallel spins. The order that is lowest in the list ends 8.6 meV per Fe above this one. The list leaves out further states, from −30 up. In the list, the states at −62 and 0 are metals.", "In its magnetic order, a distortion strains the crystal by up to 1.0% and shifts atoms by up to 0.05 Å, which is averaged out in the structure that is given.", "Without a U, the gap in r²SCAN of a compound with moments on an open d shell can be several times too narrow."]}}